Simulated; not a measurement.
{"formula": "GeTe", "space_group": "R3m", "property": "point defect", "of": {"defect": "interstitial Pd"}, "method": {"name": "DD-RSH-CAM supercell at one k-point, with the atoms relaxed from where r²SCAN+rVV10 left them after a search in PBEsol, and corrected for its size, with r²SCAN+rVV10's changes of energy in a larger supercell of 100 atoms", "program": "VASP 6.6.1, with our DFT code for the band gap and the permittivities, and pydefect 0.10.1 for the correction", "known_error": "Only four levels of V to Ni in semiconductors were checked, which were 0.5 eV from measured ones on average and up to 1.2; those tests had no larger supercell, no relaxation in the hybrid and no 4d or 5d guest. This method failed a later check on impurities in Ge, which was that check's only host with a gap under 1 eV. It missed 3 of 7 measured levels, and we allowed at most a fifth. With each missed one put at a band edge, it was off by 30% of the gap on average, and a guess of mid-gap by 38%. That leaves out 23 more, which it hadn't settled or hadn't been run for."}, "notes": ["Charges from +4 to 0 were calculated, in a supercell of 50 atoms whose images lie 10.8 Å apart. There, at one mean-value k-point, away from Γ, VASP relaxed 14 defect structures with PBEsol, and then, with r²SCAN+rVV10, the best at each charge that the defect held. A relaxation stops, often at its first step in the second functional, once it is predicted to gain under 4 meV more in the first or 8 meV in the second, and that gain is counted. One that runs out of steps may have up to 50 meV left. The size correction (after Kumagai and Oba) uses a static permittivity of 39 to 104 by axis.", "Only its likeliest places were calculated, so a lower one may have been missed. Only the nearest neighbours are listed, so longer bonds may be left out.", "The remaining notes are on the crystal's structure and ground state.", "A real form can lie above another if it is made at high pressure or temperature. DFT can also misrank two forms, as r²SCAN puts rutile above anatase, and hcp Co above bcc.", "Without spin–orbit coupling, a narrow gap in r²SCAN+rVV10 of a compound of Sb, Te, Hg or Tl can be too wide as well as too narrow."], "caution": "Some of these results are doubtful; see the notes after them.", "structure": {"cell": {"a": 4.172, "c": 10.81}, "sites": [["Ge", "3a", 0, 0, 0], ["Te", "3a", 0, 0, 0.4677]], "relaxed_in": "r²SCAN+rVV10", "starting_structure": "a calculated one from the Materials Project"}, "values": {"host_band_gap_eV": 0.56, "stable_charges": [0], "further_charges_may_be_stable": true, "transition_levels": []}, "ground_state": {"method": "r²SCAN+rVV10", "program": "our DFT code", "energy_above_hull_meV_per_atom": 24, "magnetic_order": "none"}, "notes_on_the_results": {"notes": ["VASP then relaxed the perfect cell and five of the defect's structures in DD-RSH-CAM, on the same lattice but without dispersion forces. The perfect cell's atoms moved by up to 0.01 Å, which gained 0.01 eV, and the defect's structures were given the same moves beforehand. The valence-band top is the perfect cell's highest level, moved by r²SCAN's step from its k-point to the true top, and the gap of 0.6 eV is DD-RSH-CAM's by our DFT code. These values leave out spin–orbit coupling, which narrows the ground state's gap by 0.08 eV. DD-RSH-CAM's share of exact exchange falls from 100% at short range to 3% at long range, which is the inverse of the crystal's electronic permittivity, and is half way between at 0.4 Å.", "With r²SCAN+rVV10, VASP also relaxed the states that are stable or nearly so in a larger supercell, of 100 atoms whose images lie 14.0 Å apart, and corrected them likewise. That changed their energies by +0.07 eV at +1 and +0.06 eV at 0. DD-RSH-CAM wasn't run in that cell, and its energies at those charges are given the same changes.", "The defect is neutral at every Fermi level, with no level found in the gap. No positive state was found to be stable in the gap (though the crossing (+1/0) lies only 0.28 eV inside the valence band). No negative state was found to be stable in the gap.", "Counting from the valence-band top, the study from r²SCAN+rVV10's energies, in HSE06's gap of 0.7 eV, has no level in the gap.", "At a charge of 0, it has 3 Ge at 2.50 to 2.79 Å and 4 Te at 2.68 to 2.87 Å.", "The defect's own relaxation in DD-RSH-CAM gained 0.01 eV at +4, 0.01 eV at +3, 0.01 eV at +2, 0.01 eV at +1 and 0.01 eV at 0.", "Where Pd has a partly filled d or f shell, its levels are less sure, since its starting structures and spins come from semilocal functionals, and a hybrid too can misplace such a shell. No run was made at a negative charge, since the search stops where PBEsol shows no level of the defect's own for more electrons, so such a state isn't ruled out.", "The functionals r²SCAN+rVV10, HSE06 and DD-RSH-CAM agree that this defect stays neutral, with no donor or acceptor level. Further charges may be stable in each. These results aren't independent: each hybrid starts from r²SCAN+rVV10's structures and spins and tries no other charge, and r²SCAN+rVV10 takes HSE06's band edges.", "Across a series of dopants between the atoms in this crystal, r²SCAN+rVV10 and HSE06 agree on the trend of the levels that both give as values. Among 9 dopants, 19 pairs of those levels have the same charges and lie at least 5% of the gap apart in some functional, and both put 19 of these pairs in the same order. That leaves out any level that one of them doesn't settle, on which they may agree less. On whether a dopant can turn positive, negative, both or neither anywhere in the gap, they agree for 14 of the 17 whose stable charges both give. DD-RSH-CAM has too few of those levels to be compared.", "The remaining notes are on the crystal's structure and ground state.", "The crystal lies 24 meV per atom above another structure of this formula, one from Alexandria in space group R-3m, whose strongest bonds, judged by their lengths, form layers."]}, "run_times": {"this_property": ["Our DFT code, r²SCAN DFPT permittivity and Born charges with their ground state (2 atoms, 9×9×9 k-mesh, 18×18×18 k-mesh for the density and further k-points of its own for the field's response): 2.1 min on 4 vCPUs (Intel Xeon 6975P-C).", "Our DFT code, RPA@r²SCAN dielectric matrix at one q-point with its ground state (2 atoms, 2×2×2 k-mesh, 488 empty bands, 150 eV screening cutoff): 3 s on 4 vCPUs (AMD EPYC).", "Our DFT code, DD-RSH-CAM single point (2 atoms, 7×7×7 k-mesh): 14 s on 16 vCPUs (AMD EPYC).", "Our DFT code, DD-RSH-CAM's screened stand-in single point with band energies (2 atoms, 7×7×7 k-mesh, bands at 8 k-points): 44 s on 16 vCPUs (AMD EPYC).", "Our DFT code, r²SCAN single point, 2 runs (2 atoms): 4 s (9×9×9 k-mesh) and 7 s (196 k-points) on 4 vCPUs (Intel Xeon).", "Our DFT code, r²SCAN single point with band energies, 4 runs (2 atoms): from 4 s (432 k-points, bands at 45 k-points) to 12 s (432 k-points, bands at 249 k-points) on 4 vCPUs, summing to 24 s.", "Our DFT code, HSE06 single point with band energies (2 atoms, 7×7×7 k-mesh, bands at 8 k-points): 24 s on 16 vCPUs (AMD EPYC).", "Our DFT code, r²SCAN DFPT Γ-point phonons, permittivity and Born charges with their ground state (2 atoms, 9×9×9 k-mesh, 18×18×18 k-mesh for the density and further k-points of its own for the field's response): 2.0 min on 4 vCPUs (AMD EPYC).", "pydefect, finite-size charge corrections, 23 runs: 2 to 3 s each on 4 vCPUs, summing to 52 s.", "Its runs, timed or not, include those on the perfect crystal, and the semilocal search for the defect's structures."]}}